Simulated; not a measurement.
{"formula": "Na3Tl3CrO8", "space_group": "R-3m", "property": "effective masses", "method": {"name": "r²SCAN without spin–orbit coupling or phonons, as the bare bands' conductivity masses, averaged over each edge's carriers at 300 K", "program": "The DFT code and BoltzTraP2 26.3.1", "known_error": "We have no test on magnets or on bands as narrow as its holes', whose masses depend strongly on the functional, and whose real carriers often hop as small polarons."}, "notes": ["A carrier's mass is the harmonic mean over directions.", "The distance to the next band is the least at one k-point, among the states within 0.1 eV of the edge.", "The masses are averaged over magnetic domains.", "The moments are held in their order, which a real crystal may have lost at 300 K. Another order, even of nearly the same energy, can halve or double a heavy mass.", "Values are capped at 50 mₑ. A heavier mass is only rough, and the interpolation's noise can make it far too light.", "The remaining notes are on the crystal's structure and ground state.", "r²SCAN can choose the wrong magnetic order, or give one to a crystal that really has none."], "caution": "Some of these results are doubtful; see the notes after them.", "structure": {"cell": {"a": 6.558, "c": 16.366}, "sites": [["Na", "9d", 0.5, 0, 0.5], ["Tl", "9e", 0.5, 0, 0], ["Cr", "3a", 0, 0, 0], ["O", "6c", 0, 0, 0.258], ["O", "18h", 0.1424, 0.8576, 0.0662]], "relaxed_in": "r²SCAN", "starting_structure": "a calculated one from the Alexandria database"}, "values": {"electron_mass_mₑ": 0.76, "electron_masses_by_direction_mₑ": {"in the ab plane": 0.55, "along c": 3.3}, "electron_density_of_states_mass_mₑ": 0.81, "effective_density_of_conduction_states_at_300_K_per_cm3": 1.8e+19, "distance_to_the_next_conduction_band_of_its_spin_eV": 0.83, "hole_mass_mₑ": 4.5, "hole_masses_by_direction_mₑ": {"in the ab plane": 3.0, "along c": "over 50"}, "hole_density_of_states_mass_mₑ": 9.8, "effective_density_of_valence_states_at_300_K_per_cm3": 7.7e+20, "distance_to_the_next_valence_band_of_its_spin_eV": 0.03}, "ground_state": {"method": "r²SCAN", "program": "dft", "energy_above_hull_meV_per_atom": 137, "magnetic_order": "antiferromagnetic"}, "notes_on_the_results": {"notes": ["Holes: 2.98 mₑ in the ab plane and 620 along c, with a harmonic mean of 4.46. Their density-of-states mass, with all bands and valleys, is 9.82 mₑ. At the edge's own wavevector, the next band of its spin lies 0.15 eV lower. Among the states within 0.1 eV of the edge, that vertical distance falls to about 0.03 eV.", "The gap of these bands, 0.28 eV, is well under HSE06's, 1.69, but HSE06 can overstate the gaps of such compounds, so either may be the nearer.", "The real crystal may be a metal, without these band edges.", "The magnetic cell is twice as large as the crystal's primitive cell. That folds the bands, so the next band can be the same one, brought from another wavevector.", "The remaining notes are on the crystal's structure and ground state.", "Without a U, the gap in r²SCAN of a compound with moments on an open d shell can be several times too narrow."]}, "run_times": {"this_property": ["r²SCAN single point with band energies, 6 runs (30 atoms, 108 k-points, spin-polarised): from 14 s (bands at 1 k-point) to 2.1 min (bands at 265 k-points) on 16 vCPUs, summing to 5.3 min.", "BoltzTraP2, band interpolation and Boltzmann transport (30 atoms, 8 bands, 409 irreducible k-points): 6 s on 4 vCPUs (Intel Xeon).", "Together these used 86 vCPU-minutes."]}}